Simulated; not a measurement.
{"formula": "SrRuO4Cl", "space_group": "P-1", "property": "Mössbauer parameters", "of": {"nucleus": "99Ru"}, "method": {"name": "r²SCAN", "program": "dft", "known_error": "In our tests its isomer shifts missed 11 measured ones by 0.06 mm/s on average, of a range of 1.9."}, "notes": ["The parameters are for atoms at rest. Velocities are for the γ ray of 89.4 keV. The coupling is eQVzz, for the excited level's tabulated quadrupole moment Q of +231 mb (Stone, IAEA, INDC(NDS)-0833, 2021).", "The hyperfine field rests on the calculated magnetic order, leaves out its orbital and dipolar parts, which can be as large, and isn't given as a value. In our tests on two oxides, with parallel spins, it was 0.9 and 2.9 times the measured one.", "The isomer shift is against Ru metal, from the density at the nucleus by a straight line that is fitted to the measured shifts of 11 sites. Four of those are complex ions, which we calculated in salts of our own choice. We haven't compared this nucleus's calculated couplings with measured ones.", "The gradients are those of the magnetic state, whose order, uneven filling of the orbitals or slight distortion can give a site a gradient or an asymmetry that the structure's symmetry forbids.", "The gradient at Ru depends on how its open d shell is filled, which spin–orbit coupling, left out here, can change. In our tests on four salts of Fe with nearly degenerate d orbitals, the splittings were mostly 1.6 to 3 times too large.", "The remaining notes are on the crystal's structure and ground state.", "r²SCAN can choose the wrong magnetic order, or give one to a crystal that really has none."], "caution": "The crystal's structure or ground state is in some doubt; see the notes after the results.", "values": {"sites": {"Ru": {"isomer_shift_mm_per_s": 0.74, "quadrupole_coupling_mm_per_s": -0.93, "Vzz_1e21_V_per_m2": -12.0, "asymmetry": 0.36, "Vzz_axis": "at 59° to its shortest bond (to O)", "contact_hyperfine_field_T": null}}}, "structure": {"cell": {"a": 5.487, "b": 7.207, "c": 7.255, "alpha": 77.62, "beta": 72.03, "gamma": 82.16}, "sites": [["Sr", "2i", 0.2273, 0.381, 0.2222], ["Ru", "2i", 0.4096, 0.796, 0.3322], ["Cl", "2i", 0.1892, 0.7184, 0.9048], ["O", "2i", 0.1608, 0.6471, 0.461], ["O", "2i", 0.2793, 0.0135, 0.2471], ["O", "2i", 0.3864, 0.217, 0.5281], ["O", "2i", 0.4353, 0.3224, 0.8611]], "relaxed_in": "r²SCAN", "starting_structure": "a calculated one from the Alexandria database"}, "ground_state": {"method": "r²SCAN", "program": "dft", "energy_above_hull_meV_per_atom": 84, "magnetic_order": "ferromagnetic", "kind_of_order_is_decided_in_this_method": false}, "notes_on_the_results": {"notes": ["At Ru the calculation gives a contact hyperfine field of −16.4 T, counted as positive along the crystal's net spin moment.", "By Löwdin's projections, Ru's d orbitals hold 5.86 electrons, and dxy + dx²−y² − (dxz + dyz)/2 − dz² is −0.23, with z along the axis of Vzz. These counts move charge from anions to cations, so they compare only between sites with like neighbours, and to about 0.03 electron. A positive imbalance makes Vzz more positive, but uneven p orbitals, which aren't counted, often outweigh it.", "The remaining notes are on the crystal's structure and ground state.", "The crystal's relaxation began in space group C2/m with 14 atoms in the primitive cell, and didn't keep that symmetry.", "The magnetic order is undecided, since the lowest states are too close to rank with confidence.", "The gap depends on the order: in r²SCAN and on the same k-points, another state, with opposed spins and no net moment, has a gap that is 0.09 eV wider.", "Without a U, the gap in r²SCAN of a compound with moments on an open d shell can be several times too narrow.", "The ground state leaves out spin–orbit coupling, which is strong on Ru, and can change or remove the moments, and with them the order and any gap."]}, "run_times": {"this_property": ["r²SCAN single point with electric field gradients (28 atoms, 80 k-points, spin-polarised): 86 s on 16 vCPUs (Intel Xeon).", "r²SCAN single point (28 atoms, 80 k-points, spin-polarised): 2.3 min on 16 vCPUs (Intel Xeon).", "Together these used 60 vCPU-minutes."]}}